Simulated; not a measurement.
{"formula": "Ba3SrMg4F16", "space_group": "Cm", "property": "second-order optical susceptibility", "method": {"name": "r²SCAN perturbation theory to third order, for the electrons at low frequency with the ions held", "program": "The DFT code, with our own scripts for the figures over directions", "known_error": "In our tests on 17 crystals with gaps over 1.5 eV in r²SCAN, a main entry was typically 15% from the one measured with infrared light and at worst 3 times it, in NaNO₂, and small entries were far rougher."}, "notes": ["The response has local fields but no excitons, and keeps r²SCAN's own gap, which is about 7.8 eV on its k-mesh, though a mesh can miss the band edges.", "d is half of χ⁽²⁾, in Voigt's notation with x along a, y along b and z normal to both. Symmetry, and Kleinman's at low frequency, gives the entries that aren't listed, and all change sign in the inverted crystal.", "A powder's d is Kurtz and Perry's root mean square over orientations, which ignores phase matching. The largest d is a size, without its sign.", "Miller's ratio is the powder's d over the cube of the mean linear susceptibility.", "The remaining notes are on the crystal's structure and ground state.", "The gap of a halide in r²SCAN is typically 25 to 35% too narrow, by our tests."], "structure": {"cell": {"a": 18.437, "b": 4.078, "c": 11.54, "beta": 128.23}, "sites": [["Ba", "2a", 0, 0, 0], ["Ba", "2a", 0.0045, 0, 0.5017], ["Ba", "2a", 0.2978, 0, 0.0508], ["Sr", "2a", 0.3107, 0, 0.5657], ["Mg", "2a", 0.5651, 0, 0.7959], ["Mg", "2a", 0.5645, 0, 0.2948], ["Mg", "2a", 0.7357, 0, 0.2246], ["Mg", "2a", 0.7368, 0, 0.7118], ["F", "2a", 0.0662, 0, 0.2939], ["F", "2a", 0.0724, 0, 0.7984], ["F", "2a", 0.2303, 0, 0.212], ["F", "2a", 0.2334, 0, 0.6995], ["F", "2a", 0.4524, 0, 0.5863], ["F", "2a", 0.4513, 0, 0.0855], ["F", "2a", 0.4791, 0, 0.8396], ["F", "2a", 0.482, 0, 0.3459], ["F", "2a", 0.6193, 0, 0.1908], ["F", "2a", 0.6258, 0, 0.6991], ["F", "2a", 0.6745, 0, 0.0031], ["F", "2a", 0.676, 0, 0.4977], ["F", "2a", 0.8095, 0, 0.4383], ["F", "2a", 0.8153, 0, 0.9257], ["F", "2a", 0.846, 0, 0.2355], ["F", "2a", 0.8474, 0, 0.7217]], "relaxed_in": "r²SCAN", "starting_structure": "a calculated one from the Materials Project"}, "values": {"powder_d_pm_per_V": 0.05, "largest_d_with_pump_and_harmonic_polarised_alike_pm_per_V": 0.08, "light_polarised_for_that_d": "at θ = 82° from z and φ = 123° from x", "d_pm_per_V": {"d12": -0.07, "d33": -0.03, "d11": 0.02, "d32": 0.02, "d13": 0.01, "d31": 0.01}, "refractive_indices_for_light_polarised": {"at θ = 53° from z and φ = 0° from x": 1.466, "at θ = 37° from z and φ = 180° from x": 1.485, "along b": 1.493}, "miller_ratio_pm_per_V": 0.028}, "ground_state": {"method": "r²SCAN", "program": "dft", "energy_above_hull_meV_per_atom": 14, "magnetic_order": "none"}, "run_times": {"this_property": ["r²SCAN DFPT Raman tensors and χ⁽²⁾ with their ground state (24 atoms, 32 k-points, 50-point k-mesh for the density and further k-points of its own for the field's response): 48 s on 16 vCPUs (AMD EPYC)."]}}